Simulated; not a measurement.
{"formula": "KF·2H2O", "space_group": "Pmc2_1", "property": "refractive index and optical absorption", "method": {"name": "r²SCAN+rVV10 by independent particles, moved to HSE06's gap, without excitons, local fields, phonons or spin–orbit coupling", "program": "dft", "known_error": "In our tests on 54 crystals with direct gaps over 1.2 eV, it missed the refractive index measured below the gap by 3% on average, while Abbe numbers were about a quarter too high, and absorption near the edge was often only half the measured."}, "notes": ["Local fields would lower the index and the absorption most for light polarised perpendicular to its layers. In our tests on four layered semiconductors, that index less the one within the layers was 0.2 to 0.6 too high, so a large birefringence may be half the real one, and a small one many times too small or of the wrong sign.", "The onsets share the error of HSE06's gap. In our tests on 19 crystals other than halides to which it gave over 6 eV, HSE06 missed the measured gap, mostly an edge of absorption, by 0.65 eV on average, and was usually too narrow.", "The remaining notes are on the crystal's structure and ground state.", "The gap in r²SCAN+rVV10 is typically 20 to 30% too narrow, by our tests."], "structure": {"cell": {"a": 4.054, "b": 5.099, "c": 8.654}, "sites": [["K", "2a", 0, 0.1093, 0], ["O", "2a", 0, 0.3009, 0.2903], ["O", "2b", 0.5, 0.2068, 0.6048], ["H", "2b", 0.5, 0.2739, 0.7106], ["H", "2b", 0.5, 0.3621, 0.5386], ["H", "4c", 0.1906, 0.4054, 0.3228], ["F", "2b", 0.5, 0.4028, 0.893]], "relaxed_in": "r²SCAN+rVV10", "starting_structure": "a calculated one from the Materials Project"}, "values": {"refractive_index_at_long_wavelengths": 1.38, "electronic_permittivity": 1.9, "refractive_index_at_589_nm": 1.39, "refractive_index_at_589_nm_by_polarisation": {"along a": 1.38, "along b": 1.38, "along c": 1.39}, "birefringence_at_long_wavelengths": 0.006, "birefringence_at_589_nm": 0.006, "abbe_number": 94, "onset_of_direct_absorption_at_1_per_μm_eV": 7.62, "onset_above_band_gap_eV": 0.35, "onset_of_direct_absorption_at_10_per_μm_eV": 8.81, "direct_absorption_at_589_nm_per_μm": 0, "efficiency_of_an_ideal_solar_cell_0.5_μm_thick_by_direct_absorption_percent": 0.0}, "measured": ["Measured: refractive index 1.35.", "Measured: refractive index 1.352 (at 589 nm)."], "ground_state": {"method": "r²SCAN+rVV10", "program": "dft", "energy_above_hull_meV_per_atom": 0, "magnetic_order": "none"}, "notes_on_the_results": {"notes": ["Every transition is moved up by 1.42 eV, which makes the least direct gap 7.49 eV, as in HSE06. The band gap in HSE06 is 7.27 eV, and without phonons nothing is absorbed between the two.", "The transition across r²SCAN+rVV10's least direct gap, at Γ, is weak: its Kane energy 2|p|²/m is 0.50 eV, as a mean over polarisations (1.5 along a, 0.00 along b and 0.00 along c). The first transition at that point whose mean Kane energy is 1 eV or more lies 0.98 eV higher.", "Some polarisation reaches 1 per μm at 7.52 eV, and at 8.43 eV all of them do, a spread of 0.91 eV. By axis, it is first reached at 7.52 eV along a, 8.43 eV along b and 7.63 eV along c.", "Up to 14 eV, the mean ε₂, smoothed, has peaks of 1.0 at 11.2 eV and 1.1 at 12.6 eV."]}, "run_times": {"this_property": ["HSE06 single point (16 atoms, 32 k-points): 9 s on 16 vCPUs (AMD EPYC).", "r²SCAN+rVV10 single point with independent-particle optics, 2 runs (16 atoms, 108 k-points): 17 s (1 k-point for the optics, 30 empty bands) and 98 s (45 empty bands) on 4 vCPUs (AMD EPYC).", "Together these used 10 vCPU-minutes."]}}